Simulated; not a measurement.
{"formula": "MnAs2", "space_group": "Pnnm", "property": "Bader charges", "method": {"name": "r²SCAN, with Bader's analysis of the density", "program": "our DFT code", "known_error": "In our tests on over 100 crystals, our DFT code's and VASP's mean charges of an element differed by 0.01 e in the median, and by about 0.3 e at most, in perchlorates, where our DFT code's match a calculation with all the electrons."}, "notes": ["A Bader charge is not an oxidation state: in a salt it's usually smaller, and in an alloy it also counts how the atoms share the space.", "Our own script averages the atoms' charges, and gives any maximum of the density on a bond between two like atoms of a non-metal or metalloid to those atoms.", "Electrons between the atoms, as in an electride, count as an atom's unless the density has a maximum there.", "The remaining notes are on the crystal's structure and ground state.", "r²SCAN can give a metal moments that are too large, or that the real one lacks, and can choose the wrong order.", "r²SCAN's large moments on Mn made several metals' volumes over 5% too large in our tests."], "caution": "The crystal's structure or ground state is in some doubt; see the notes after the results.", "structure": {"cell": {"a": 5.108, "b": 6.181, "c": 3.516}, "sites": [["Mn", "2a", 0, 0, 0], ["As", "4g", 0.1834, 0.3756, 0]], "relaxed_in": "r²SCAN", "starting_structure": "a calculated one from the Open Quantum Materials Database"}, "values": {"mean_charges_e": {"Mn": 0.86, "As": -0.43}, "mean_basin_volumes_Å3": {"Mn": 11.5, "As": 22.0}}, "ground_state": {"method": "r²SCAN", "program": "our DFT code", "energy_above_hull_meV_per_atom": 21, "magnetic_order": "antiferromagnetic"}, "notes_on_the_results": {"notes": ["The remaining notes are on the crystal's structure and ground state.", "The crystal's relaxation moved far from the starting structure.", "In its magnetic order, a distortion strains the crystal by up to 0.3%, which is averaged out in the structure that is given."]}, "run_times": {"this_property": ["Our DFT code, r²SCAN single point with Bader charges (12 atoms, 480 k-points, spin-polarised): 67 s on 16 vCPUs (AMD EPYC)."]}}